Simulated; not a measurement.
{"formula": "BaCoAl4", "space_group": "Pmma", "property": "plasma frequency and Fermi velocity", "method": {"name": "r²SCAN", "program": "The DFT code and BoltzTraP2 26.3.1", "known_error": "In our tests on 28 metals, its plasma frequencies missed the measured ones by 13% in the median and were mostly too high, most of all in the magnets Fe and FeSn, at 1.7 and 2.6 times the measured."}, "notes": ["BoltzTraP2 interpolated the bands from 375 irreducible k-points. The sums over the Fermi surface are at 300 K, without spin–orbit coupling. The plasma frequency is Drude's, unscreened. All electrons are taken to have one mean free path λ, which isn't calculated. Correlations that make electrons heavier are left out.", "The remaining notes are on the crystal's structure and ground state.", "r²SCAN puts the magnetic metals Cr, Fe and Co too low in energy beside many of their compounds, so one that has been made can seem unstable, most of all where that element is among its competing phases."], "values": {"plasma_frequency_eV": 3.04, "rms_fermi_velocity_1e5_m_per_s": 4.06, "resistivity_times_mean_free_path_1e-16_ohm_m2": 23.2, "lowest_plasma_frequency_eV": 2.55, "highest_plasma_frequency_eV": 3.54, "resistivity_times_mean_free_path_along_best_axis_1e-16_ohm_m2": 18.3, "resistivity_times_mean_free_path_along_worst_axis_1e-16_ohm_m2": 28.9}, "structure": {"cell": {"a": 7.827, "b": 4.002, "c": 7.868}, "sites": [["Ba", "2e", 0.25, 0, 0.4096], ["Co", "2e", 0.25, 0, 0.8476], ["Al", "2a", 0, 0, 0], ["Al", "2f", 0.25, 0.5, 0.0564], ["Al", "4j", 0.0775, 0.5, 0.7616]], "relaxed_in": "r²SCAN", "starting_structure": "a calculated one from the Alexandria database"}, "ground_state": {"method": "r²SCAN", "program": "dft", "energy_above_hull_meV_per_atom": 60, "magnetic_order": "none"}, "notes_on_the_results": {"notes": ["The plasma frequency is 3.54 eV along b, 2.95 along a and 2.55 along c, with a root mean square of 3.04. On their own k-mesh, these sums have 0.44 states per eV and atom at the Fermi level.", "The resistivity times λ is 18.3 × 10⁻¹⁶ Ω m² along b, 24.8 along a and 28.9 along c, with a harmonic mean of 23.2."]}, "run_times": {"this_property": ["r²SCAN single point with band energies, 5 runs (12 atoms, 192 k-points): from 9 s (bands at 150 k-points) to 17 s (bands at 320 k-points) on 16 vCPUs (AMD EPYC), summing to 63 s.", "BoltzTraP2, band interpolation and Boltzmann transport, 3 runs (12 atoms): from 2 s (7 bands, 63 irreducible k-points) to 4 s (7 bands, 375 irreducible k-points) on 4 vCPUs (AMD EPYC), summing to 9 s.", "Together these used 17 vCPU-minutes."]}}